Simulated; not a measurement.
{"formula": "TiNiPdCu", "space_group": "I-4m2", "property": "optical response and colour of a metal", "method": {"name": "r²SCAN", "program": "dft", "known_error": "In our tests on 21 metals, its reflectance near 633 nm missed the measured one by 4 percentage points in the median, but by 19 to 28 in copper, TiN and AuAl₂, and in an earlier test by 38 in VN."}, "notes": ["The spectrum is that of independent particles, without local fields or spin–orbit coupling. The free electrons' damping isn't calculated, but taken as 0.1 eV. The transitions between bands are smeared by 0.1 eV, and their lifetimes, which would smooth peaks and dips, are left out.", "A reflectance is a flat surface's at normal incidence, and the colour is that of its mirror reflection in daylight. They and ε are means over polarisations. The film is free-standing and has that mean ε, and the sunlight is AM1.5G. The sphere is far smaller than the wavelength, and a value for a range is a mean over photon energy. The dip is the lowest clear local minimum from 390 to 750 nm, and its place is only rough.", "r²SCAN puts the filled d bands of Cu too high, so any transitions from them begin too low, in a true metal by some tenths of an eV.", "The lowest plasmon is taken as the first energy at which ε₁ rises through zero with an ε₂ under 2, or under 5 if that zero is sharp. The strongest peak of energy loss can lie far higher. Over 8 eV ε₁ often grazes zero, so the plasmon can be many eV wide, and another zero could have counted. Its energy hasn't been tested against measurement."], "structure": {"cell": {"a": 3.758, "c": 7.338}, "sites": [["Ti", "2a", 0, 0, 0], ["Ni", "2c", 0, 0.5, 0.25], ["Pd", "2d", 0, 0.5, 0.75], ["Cu", "2b", 0, 0, 0.5]], "relaxed_in": "r²SCAN", "starting_structure": "a calculated one from the Alexandria database"}, "values": {"unscreened_plasma_energy_of_free_electrons_eV": 4.24, "least_unscreened_plasma_energy_over_polarisations_eV": 3.86, "polarisation_of_plasmon_and_onset": "along c", "lowest_plasmon_eV": 10.77, "interband_onset_eV": null, "reflectance_percent": {"450 nm": 56, "550 nm": 57, "633 nm": 57, "650 nm": 58}, "permittivity_at_633_nm": {"ε1": 5.4, "ε2": 29}, "dip_in_reflectance": {"wavelength_nm": 410, "reflectance_percent": 54}, "interband_ε2": {"0.5 eV": 2.8, "0.75 eV": 6.2, "1 eV": 22, "1.25 eV": 38, "1.5 eV": 34, "2 eV": 29, "3 eV": 21, "5 eV": 7.4}, "colour_CIELAB": {"L*": 80, "a*": 0, "b*": 1, "C*": 1}, "sunlight_absorbed_by_an_opaque_piece_percent": 43, "daylight_through_a_10_nm_film_percent": 16, "width_of_hyperbolic_range_eV": 0.04, "absorption_of_a_small_sphere_in_water_um2_per_um3": {"400 to 700 nm": 9.8, "700 to 1350 nm": 3.0}, "mean_interband_ε2_from_800_to_2500_nm": 22}, "ground_state": {"method": "r²SCAN", "program": "dft", "energy_above_hull_meV_per_atom": 35, "magnetic_order": "none"}, "notes_on_the_results": {"notes": ["The free electrons' plasma energy is 4.24 eV (3.9 across c and 4.9 along c). The plasmon is given for light polarised along c, where the crystal conducts best. That polarisation's ε₁ first rises through zero at 0.78 eV, but with an ε₂ of 11 that is too damped to count as a plasmon. The lowest zero that is sharp, or has little loss, is the plasmon at 10.77 eV.", "Up to 8 eV, the mean ε₂ of the transitions between bands has local peaks of 38 at 1.3 eV and 28 at 3.3 eV. For light polarised along c, the ε₂ of the transitions between bands is already over 1 at 0.3 eV, the lowest energy that is looked at, so no onset is given. A clear window, in which it stays under 1 just above the plasmon, is looked for only where the plasmon lies under 5 eV.", "At 633 nm, depending on the polarisation, it reflects 59% across c and 54% along c, a contrast of 4 points by the unrounded values.", "The absorption of a small sphere of it in water has no strong, clear peak between 0.5 and 5 eV, but rises to 73 μm² per μm³ by 5 eV. The sphere's plasmon needs ε₁ near −3.5 and a small ε₂.", "From 2.26 eV to 3.31 eV, ε₁ is negative for one polarisation and positive for another, and that is the widest of several such stretches. But to count as hyperbolic it has to be larger in size than ε₂ in both, and no such range is 0.05 eV wide. Within that stretch it comes nearest at 3.26 eV, where ε is −2.6 + 24i across c and 4.2 + 33i along c."]}, "run_times": {"this_property": ["r²SCAN single point with independent-particle optics (4 atoms, 1,024 k-points, 67 bands, k·p interpolation between the k-points): 53 s on 4 vCPUs (AMD EPYC)."]}}